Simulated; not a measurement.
{"property": "binding energies and charge levels of a defect pair", "host": "wurtzite AlN", "formula": "AlN", "space_group": "P6_3mc", "defect": "Li on a site of Al next to Sc on a site of Al", "symbol": "Li_Al–Sc_Al", "method": "The defects' values and the gaps are calculated by DFT, and not measured. The main ones are the hybrid HSE06's, with PBE0's and r²SCAN's beside them where those were obtained. The program is the DFT code, a plane-wave PAW code, at 420 eV, with one mean-value k-point in each supercell. In every functional the cell is held at r²SCAN's lattice, and the host's sites and the distances between them are r²SCAN's. At each charge r²SCAN relaxed many starts in the small cell (sites, bonds made or broken, spins and random moves), and the best of those in the main cell. HSE06 then relaxed the best few at the charges that might be stable, with further starts where a carrier might settle on one atom. PBE0, whose gap is wider, relaxed HSE06's lowest states again. Charged cells have Kumagai and Oba's correction (Phys. Rev. B 89, 195205), by our own code, with the static permittivity. Band edges are the perfect crystal's in the same functional, a hybrid's from a coarse mesh plus r²SCAN's change to a fine one, and they aren't shifted to the measured gap. As a check of the size, r²SCAN's lowest structures were relaxed again in the large cell. There is no spin–orbit coupling, dispersion term or vibrational energy. Each run's spin is collinear and fixed. Open shells with no net spin were tried only on dangling bonds in a covalent crystal, or where some moments had turned over by themselves. Holes on separate anions were mostly tried only with parallel spins, so their net spin is undecided.", "known_error": "Against 60 measured levels of pairs, most of them in Si and none a deep one in an oxide, this method's HSE06 missed by 0.09 eV on average and by at most 0.42, so close levels or spins may be in the wrong order, and 14 of the 60 came out metastable or at or beyond a band's edge. Against 18 measured binding energies HSE06 missed by 0.21 eV on average and by at most 0.74, nearly always binding too strongly. Other functionals' values weren't checked against measurements. Levels in wide-gap oxides and nitrides are probably less sure, since they move with the share of exact exchange. The large cell moved about 95% of r²SCAN's levels and bindings by 0.09 eV or less, though it tends to move a layered host's further. Searching 61 defects again, with three times the random moves, found a lower state in HSE06 for 5 of them, by 0.2 to 0.5 eV, and at 7 of 183 stable charges.", "definitions": "The two parts are nearest neighbours of their kinds of site, and an interstitial lies beside its partner or on an atom beside it. A binding energy is the separate parts' energy less the pair's, so it's positive where they attract. At a fixed charge the parts share it in the cheapest way that their counted states allow, which may leave a hole (h⁺) or an electron (e⁻) to the crystal. At a given Fermi level each has its own stable charge, and electrons come and go at that level. A neutral defect is the lowest of its neutral state and its charged ones with their carriers given to the crystal, at the band's edge or self-trapped. Each charge has the lowest sites, shape and spin that were found for it, so a level may join states on unlike sites. Levels are thermodynamic. Stable charges, structures and unlabelled values are HSE06's. A level at or just beyond an edge is of a localised state, and may lie inside the real gap, above all where HSE06's is too narrow. Another functional's values are for the same charges, from its own valence band, and may lie outside its own gap. They're left out where no such state was obtained in it, or its lowest isn't counted. A state isn't counted if a carrier has over 30% of its weight spread on the far half of the atoms, so shallow, hydrogen-like levels are missing, and such a donor or acceptor shows as charged across the gap. Nor is one in which the host breaks down at an extreme charge, by joining its anions with more holes than the parts bring or by further atoms leaving their sites, though most that have a milder charge's shape do count, as do most pairs with v_O at +2. Such states weren't searched in full. A state's energy is its cell's less the perfect cell's, with its electrons exchanged at the valence band's top and no reservoir for its atoms. Its nearest atoms are in Å from its middle. An atom's moment is the spin in its share of the cell, which can be a neighbour's dangling bond's. A small v is a vacancy.", "notes_with_values_in_HSE06_unless_they_name_another_method": ["Some of these results are doubtful; see the notes after them."], "band_gap_eV": {"HSE06": 5.6, "PBE0": 6.32, "r2SCAN": 4.88}, "binding_energies": {"at_fixed_charge": [{"reaction": "Li_Al(+1) + Sc_Al(0) → Li_Al–Sc_Al(+1)", "binding_eV": {"HSE06": 0.06, "PBE0": 0.06, "r2SCAN": 0.04, "r2SCAN_in_the_large_cell": 0.05}}, {"reaction": "Li_Al(0) + Sc_Al(0) → Li_Al–Sc_Al(0)", "binding_eV": {"HSE06": 0.1, "PBE0": 0.1, "r2SCAN": 0.13, "r2SCAN_in_the_large_cell": 0.12}}, {"reaction": "Li_Al(-1) + Sc_Al(0) → Li_Al–Sc_Al(-1)", "binding_eV": {"HSE06": 0.08, "PBE0": 0.08, "r2SCAN": 0.09, "r2SCAN_in_the_large_cell": 0.11}}, {"reaction": "Li_Al(-2) + Sc_Al(0) → Li_Al–Sc_Al(-2)", "binding_eV": {"HSE06": 0.13, "PBE0": 0.13, "r2SCAN": 0.13, "r2SCAN_in_the_large_cell": 0.16}}], "by_fermi_level_in_HSE06": [{"fermi_level": "the valence band's top", "reaction": "Li_Al(+1) + Sc_Al(0) → Li_Al–Sc_Al(+1)", "binding_eV": {"HSE06": 0.06}}, {"fermi_level": "mid-gap", "reaction": "Li_Al(-2) + Sc_Al(0) → Li_Al–Sc_Al(-2)", "binding_eV": {"HSE06": 0.13}}, {"fermi_level": "the conduction band's bottom", "reaction": "Li_Al(-2) + Sc_Al(0) → Li_Al–Sc_Al(-2)", "binding_eV": {"HSE06": 0.13}}], "between_neutral_defects_in_HSE06": {"binding_eV": {"HSE06": 0.1}, "with_their_carriers_in_the_crystal": []}, "further_apart_in_r2SCAN": {"charge": -2, "about": "Some pairings beyond nearest neighbours, on the nearest pair's kinds of site, each relaxed once at its spin, with no search. A negative energy means that it's bound more strongly.", "pairings": [{"sites_apart_Å": 4.37, "energy_above_the_nearest_pair_eV": {"r2SCAN": 0.11}}, {"sites_apart_Å": 4.37, "energy_above_the_nearest_pair_eV": {"r2SCAN": 0.13}}]}}, "stable_charges_in_HSE06": [1, 0, -1, -2], "charge_transition_levels": [{"transition": "(+1/0)", "above_valence_band_eV": {"HSE06": 0.44, "PBE0": 0.8, "r2SCAN": -0.01, "r2SCAN_in_the_large_cell": 0.0}, "below_conduction_band_in_HSE06_eV": 5.16}, {"transition": "(0/-1)", "above_valence_band_eV": {"HSE06": 1.12, "PBE0": 1.49, "r2SCAN": 0.66, "r2SCAN_in_the_large_cell": 0.64}, "below_conduction_band_in_HSE06_eV": 4.48}, {"transition": "(-1/-2)", "above_valence_band_eV": {"HSE06": 1.76, "PBE0": 2.13, "r2SCAN": 1.31, "r2SCAN_in_the_large_cell": 1.31}, "below_conduction_band_in_HSE06_eV": 3.84}], "parts_alone": {"Li_Al": {"stable_charges_in_HSE06": [1, 0, -1, -2], "charge_transition_levels": [{"transition": "(+1/0)", "above_valence_band_eV": {"HSE06": 0.48, "PBE0": 0.85, "r2SCAN": 0.08, "r2SCAN_in_the_large_cell": 0.07}, "below_conduction_band_in_HSE06_eV": 5.12}, {"transition": "(0/-1)", "above_valence_band_eV": {"HSE06": 1.1, "PBE0": 1.47, "r2SCAN": 0.63, "r2SCAN_in_the_large_cell": 0.63}, "below_conduction_band_in_HSE06_eV": 4.5}, {"transition": "(-1/-2)", "above_valence_band_eV": {"HSE06": 1.81, "PBE0": 2.18, "r2SCAN": 1.35, "r2SCAN_in_the_large_cell": 1.36}, "below_conduction_band_in_HSE06_eV": 3.79}]}, "Sc_Al": {"stable_charges_in_HSE06": [0], "charge_transition_levels": [], "levels_at_or_just_beyond_an_edge_in_HSE06": [{"transition": "(0/-1)", "above_valence_band_eV": {"HSE06": 5.73, "PBE0": 6.12, "r2SCAN": 5.12, "r2SCAN_in_the_large_cell": 5.1}, "below_conduction_band_in_HSE06_eV": -0.14, "below_conduction_band_in_PBE0_eV": 0.21}]}}, "states": [{"method": "HSE06", "charge": 2, "stable_for_fermi_levels_eV": null, "net_spin_μB": 2, "structure": "One Sc lies on a 4-fold site of Al, with 4 N at 2.02 to 2.14 Å. One Li lies on a 4-fold site of Al, with 4 N at 2.02 to 2.31 Å. Those two atoms are 3.00 Å apart. Its largest moments, in μB, are 0.76 on N, 0.73 on N, 0.73 on N, -0.70 on N and 0.12 on Li. With opposed moments it may be a broken-symmetry stand-in, in which case the true spin state and the gaps to other spins may differ.", "energy_eV": {"HSE06": -1258.649}, "of_which_Kumagai_Oba_correction_eV": 0.788}, {"method": "HSE06", "charge": 1, "stable_for_fermi_levels_eV": [0.0, 0.44], "net_spin_μB": 3, "structure": "One Sc lies on a 4-fold site of Al, with 4 N at 2.02 to 2.08 Å. One Li lies on a 4-fold site of Al, with 4 N at 1.98 to 2.11 Å. Those two atoms are 3.13 Å apart. Its largest moments, in μB, are 0.72 on N, 0.71 on N, 0.71 on N, 0.25 on N and 0.13 on Li.", "energy_eV": {"HSE06": -1258.892}, "of_which_Kumagai_Oba_correction_eV": 0.205, "nearest_atoms": ["Sc -0.78 0.45 1.28", "Li 0.78 -0.45 -1.28", "N 0.90 -0.52 0.69", "N -2.49 -0.52 0.74", "N -0.80 2.42 0.74", "N 2.50 0.57 -1.77", "N 0.76 -2.46 -1.77", "N -0.80 0.46 3.36", "N -1.01 0.59 -1.73"], "next_state_found": {"method": "HSE06", "higher_by_eV": {"HSE06": 0.03}, "net_spin_μB": 1, "structure": "One Li lies on a 4-fold site of Al, with 4 N at 1.96 to 2.12 Å. One Sc lies on a 4-fold site of Al, with 4 N at 2.02 to 2.08 Å. Those two atoms are 3.11 Å apart. Its largest moments, in μB, are -0.73 on N, 0.72 on N, 0.72 on N and 0.11 on N. With opposed moments it may be a broken-symmetry stand-in, in which case the true spin state and the gaps to other spins may differ."}}, {"method": "HSE06", "charge": 0, "stable_for_fermi_levels_eV": [0.44, 1.12], "net_spin_μB": 2, "structure": "One Sc lies on a 4-fold site of Al, with 5 N at 2.02 to 2.88 Å. One Li lies on a 4-fold site of Al, with 4 N at 1.90 to 2.16 Å. Those two atoms are 2.91 Å apart. Its largest moments, in μB, are 0.72 on N, 0.72 on N and 0.18 on N.", "energy_eV": {"HSE06": -1258.457}, "of_which_Kumagai_Oba_correction_eV": 0, "nearest_atoms": ["Sc 0.72 0.42 1.19", "Li -0.72 -0.42 -1.19", "N 0.88 0.51 -1.68", "N -0.98 -0.57 0.74", "N 2.45 -0.55 0.72", "N 0.76 2.41 0.72", "N 0.75 0.44 3.31", "N -2.55 0.55 -1.78", "N -0.80 -2.49 -1.78"], "next_state_found": {"method": "HSE06", "higher_by_eV": {"HSE06": 0.04}, "net_spin_μB": 2, "structure": "One Li lies on a 4-fold site of Al, with 4 N at 1.90 to 2.22 Å. One Sc lies on a 4-fold site of Al, with 4 N at 2.03 to 2.05 Å. Those two atoms are 2.96 Å apart. Its largest moments, in μB, are 0.75 on N, 0.70 on N and 0.11 on N."}}, {"method": "HSE06", "charge": -1, "stable_for_fermi_levels_eV": [1.12, 1.76], "net_spin_μB": 1, "structure": "One Li lies on a 4-fold site of Al, with 4 N at 1.95 to 2.29 Å. One Sc lies on a 4-fold site of Al, with 5 N at 2.02 to 2.78 Å. Those two atoms are 3.11 Å apart. Its largest moments, in μB, are 0.72 on N.", "energy_eV": {"HSE06": -1257.34}, "of_which_Kumagai_Oba_correction_eV": 0.183, "nearest_atoms": ["Li 0.79 0.46 -1.25", "Sc -0.79 -0.46 1.25", "N 2.43 -0.52 -1.62", "N 0.78 2.38 -1.62", "N -0.90 -0.52 -1.53", "N -2.49 0.55 0.82", "N -0.78 -2.44 0.82", "N 0.97 0.56 1.02", "N -0.78 -0.45 3.38"], "next_state_found": {"method": "HSE06", "higher_by_eV": {"HSE06": 0.04}, "net_spin_μB": 1, "structure": "One Li lies on a 4-fold site of Al, with 4 N at 1.93 to 2.29 Å. One Sc lies on a 4-fold site of Al, with 5 N at 1.97 to 2.89 Å. Those two atoms are 2.91 Å apart. Its largest moments, in μB, are 0.76 on N."}}, {"method": "HSE06", "charge": -2, "stable_for_fermi_levels_eV": [1.76, 5.6], "net_spin_μB": 0, "structure": "One Li lies on a 4-fold site of Al, with 4 N at 2.00 to 2.06 Å. One Sc lies on a 4-fold site of Al, with 5 N at 1.95 to 2.85 Å. Those two atoms are 2.96 Å apart.", "energy_eV": {"HSE06": -1255.578}, "of_which_Kumagai_Oba_correction_eV": 0.777, "nearest_atoms": ["Li 0.79 0.46 -1.17", "Sc -0.79 -0.46 1.17", "N 0.88 0.51 0.88", "N 2.41 -0.54 -1.78", "N 0.74 2.37 -1.78", "N -2.53 0.53 0.69", "N -0.93 -0.54 -1.68", "N -0.81 -2.46 0.69", "N -0.83 -0.48 3.30"], "next_state_found": {"method": "HSE06", "higher_by_eV": {"HSE06": 0.06}, "net_spin_μB": 0, "structure": "One Sc lies on a 4-fold site of Al, with 4 N at 1.98 to 2.07 Å. One Li lies on a 4-fold site of Al, with 4 N at 2.02 to 2.04 Å. Those two atoms are 3.08 Å apart."}}, {"method": "HSE06", "charge": -3, "stable_for_fermi_levels_eV": null, "net_spin_μB": 1, "structure": "One Li lies on a 4-fold site of Al, with 4 N at 2.02 to 2.06 Å. One Sc lies on a 4-fold site of Al, with 4 N at 2.03 to 2.18 Å. Those two atoms are 3.03 Å apart. Its largest moments, in μB, are 0.31 on Sc.", "energy_eV": {"HSE06": -1248.965}, "of_which_Kumagai_Oba_correction_eV": 1.705}], "search": {"charges_tried": [-4, -3, -2, -1, 0, 1, 2, 3, 4], "r2SCAN_relaxations_in_the_small_cell": 473, "r2SCAN_relaxations_in_the_main_cell": 63, "HSE06_relaxations": 33}, "host_crystal": {"lattice": "relaxed in r²SCAN", "primitive_cell_Å": ["3.1066 0.0000 0.0000", "-1.5533 2.6904 0.0000", "0.0000 0.0000 4.9785"], "atoms_Å": ["Al 0.0000 1.7936 0.0010", "Al 1.5533 0.8968 2.4902", "N 0.0000 1.7936 1.9008", "N 1.5533 0.8968 4.3900"], "static_permittivity_in_r2SCAN_xx_yy_zz": [7.7, 7.7, 9.1], "supercells": {"small": {"atoms": 72, "nearest_image_Å": 9.6}, "main": {"atoms": 160, "nearest_image_Å": 12.4, "matrix": [[-4, 0, 0], [1, -2, 2], [2, 5, 0]], "k_point": [0.188, 0.145, 0.25]}, "large": {"atoms": 320, "nearest_image_Å": 15.9}}}, "notes_on_the_results": {"notes_with_values_in_HSE06_unless_they_name_another_method": ["Li_Al–Sc_Al(+1) has another spin within 0.1 eV, so its spin is undecided.", "Li_Al–Sc_Al(+4) has a state in which atoms of the host have joined or left their sites to take the further holes, which isn't counted. It would lie under the less positive charges for a Fermi level below 0.08 eV.", "Li_Al(+1) has another spin within 0.1 eV, so its spin is undecided.", "Li_Al(+3) has a state in which atoms of the host have joined or left their sites to take the further holes, which isn't counted. It would lie under the less positive charges for a Fermi level below 0.23 eV.", "Li_Al(+4) has a state in which atoms of the host have joined or left their sites to take the further holes, which isn't counted. It would lie under the less positive charges for a Fermi level below 0.09 eV."]}, "run_times": ["search of many r²SCAN relaxations, four at a time, in the small cell, 12 runs (72 atoms): 419 to 1,175 s each on 16 vCPUs (AMD EPYC, Intel Xeon).", "r²SCAN relaxation, in the main cell, 67 runs: 26 to 160 s each on 8 vCPUs (AMD EPYC, Intel Xeon).", "HSE06 band edges, in the primitive cell (4 atoms): 8 s on 32 vCPUs (AMD EPYC).", "r²SCAN band edges, in the primitive cell, 2 runs (4 atoms): 6 to 10 s each on 32 vCPUs (AMD EPYC).", "HSE06 relaxation, in the main cell, 34 runs: 5 to 17 s each on one H100.", "r²SCAN relaxation, in the large cell: 29 s on 32 vCPUs (AMD EPYC).", "r²SCAN relaxation, in the large cell, 4 runs: 4 to 8 s each on one H100.", "PBE0 relaxation, in the main cell, 5 runs: 4 to 9 s each on one H100.", "PBE0 band edges, in the primitive cell (4 atoms): 9 s on 32 vCPUs (AMD EPYC)."]}